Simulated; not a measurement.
{"material": "amorphous SiO₂/largely crystalline HfO₂ with an oxide layer of 50% Pa and 50% Ta, at 3.6×10¹⁴ cations/cm²", "family": "thinner and thicker dipole layers between amorphous silica and largely crystalline hafnia", "design": {"dopant": "Ta", "codopant": "Pa", "share": 50, "cations": 4}, "added_cations_1e14_per_cm2": {"Pa": 1.81, "Ta": 1.81}, "method": "Learned potentials made this structure. NEP89 quenched the two films, and PET-MAD relaxed them, and then, with every mass set to 25 u, melted the middle of the stack at 5000 K, held it at 3200 K for 4.5 ps, cooled it to 1400 K in 9 ps and then to 100 K, and relaxed it. r²SCAN at 500 eV (PAW, Γ point, dipole correction) then relaxed it for up to 12 steps, towards 0.12 eV/Å. Atoms tagged 0 stayed where the potentials put them, and those tagged 2 moved as one body. The undoped stacks' and crystalline oxides' values were calculated beforehand in the DFT code, with the same PAW files. A threshold shift is the vacuum step of a blank, which is the same stack with a layer of HfO₂, less this stack's. The blank's layer has as many cations as this one. What HSE06 adds to the blank is taken from a blank with eight. No cell was tested for whether bonds still join the silica to the hafnia.", "check_against_measurements": "At this dose the method failed its check. With La, Al and Y, mean shifts from the blank were 0.165 V off, where predicting no shift gives 0.166, though the three came out in the measured order. From the stack with no layer, which wasn't the check's zero, they were 0.05 V off. The measured values were interpolated or scaled from other doses, and the other elements and quantities are unchecked at this one. No measured shift was compared for Pa. Measured with Ta alone, in other stacks: about +0.1 V from a cap of unknown dose (Sato et al., VLSI Symposium 2008).", "limits": "There is no silicon channel, gate metal or fixed charge, and the layer was put at the interface by hand. The potentials have no explicit long-range electrostatics. PET-MAD's energies favour large dipoles more than r²SCAN's do, so it probably exaggerates differences between layers. The slab's free faces can set its gap. The melt's height is fixed by an assumed volume for each oxide, which the added thickness mostly repeats.", "note": "This is one small glass. Its step scatters from glass to glass by 0.6 to 1.2 V, depending on the layer, so only the mean of many is a prediction. A state's shares are as the DFT code divides it among the atoms, and another division would give other shares.", "zero_of_the_shifts": "The blank only adds HfO₂ to HfO₂, which should shift nothing, yet its vacuum step lies 0.21 ± 0.05 V from that of the stack with no layer, for an unknown cause. So the zero of these shifts is unsure by about that much, and those from the blank were mostly more negative than the measured ones.", "threshold_shift_of_all_cells_V": {"mean": -0.216, "standard_error": 0.064, "cells": 125, "mean_from_the_stack_with_no_layer": -0.003}, "r2SCAN": {"vacuum_step_hafnia_less_silica_eV": -1.421, "slab_gap_eV": 3.069, "highest_filled_state_shares": {"Si": 0.02, "O": 0.94, "Hf": 0.03, "Ta": 0.01, "Pa": 0.0}, "lowest_empty_state_shares": {"Si": 0.0, "O": 0.11, "Hf": 0.0, "Ta": 0.0, "Pa": 0.88}, "threshold_shift_V": 0.065, "largest_force_left_eV_per_angstrom": 0.06, "dopants": {"Pa": {"effective_coordination_number": 5.93, "oxygen_bond_angstrom": 2.201, "share_of_its_oxygens_on_Si": 0.64, "share_of_its_oxygens_on_Hf": 0.27}, "Ta": {"effective_coordination_number": 5.48, "oxygen_bond_angstrom": 1.959, "share_of_its_oxygens_on_Si": 0.6, "share_of_its_oxygens_on_Hf": 0.4}}, "Si_O_Si_bridges": 40, "oxygens_on_one_Si": 16, "O_O_bonds": 0}, "structure_from_the_learned_potentials": {"cell_angstrom": [10.5, 10.5, 28.0], "elements": "Si Si O O O O Si Si O Si Si Si O O Si O O O O O Si Si Si O Si Si O O Si Si O Si O O O O O Si Si O O O O O O O O O O O Si O Si O O O Si O O O Si O O O O O O O O Si Si O O O O O O O O Hf Hf O Hf Hf O O Hf O O Hf Hf O O O Hf O O O O O O O Hf O O Hf Hf Hf Hf O O Hf Hf O O O Hf Hf O O O O O O Hf O O Hf Hf O O O O Hf O O Hf O O O Hf O Hf O Ta O O O Pa O O Ta O Pa O O O O", "tags": "01010001011101111101010101100000111011110001101110110101101000011001101012222211222222211221121212121111111222211221222111212212121221111122111111111111111111", "positions_angstrom": [[0.085, 1.847, 6.152], [1.063, 8.173, 9.214], [5.733, 1.923, 8.814], [1.178, 2.699, 11.14], [9.48, 2.924, 5.52], [9.494, 8.159, 6.092], [8.336, 3.964, 6.147], [1.973, 9.761, 11.769], [6.788, 7.422, 5.862], [2.73, 2.253, 11.052], [6.88, 1.829, 9.979], [7.294, 9.665, 11.225], [6.843, 3.628, 5.573], [2.794, 9.031, 12.963], [5.917, 7.235, 10.691], [3.568, 2.871, 12.29], [5.306, 6.068, 11.59], [1.767, 4.083, 13.786], [8.656, 5.58, 6.043], [0.732, 9.388, 15.056], [0.212, 9.227, 6.443], [0.128, 3.934, 11.091], [4.4, 2.756, 8.419], [9.366, 3.862, 12.087], [8.275, 7.118, 6.524], [8.604, 7.608, 9.62], [1.786, 8.91, 10.427], [4.267, 8.167, 5.08], [3.259, 9.254, 5.831], [3.869, 7.798, 8.199], [1.657, 8.867, 5.719], [5.261, 3.991, 5.834], [8.098, 2.055, 13.322], [7.485, 6.729, 10.421], [2.892, 2.645, 19.263], [4.216, 2.88, 5.209], [6.154, 8.586, 11.576], [9.05, 1.71, 14.586], [7.718, 7.543, 15.368], [3.49, 2.918, 9.759], [1.594, 2.156, 5.603], [10.28, 0.24, 5.956], [2.362, 7.375, 8.627], [4.926, 7.723, 9.465], [0.446, 9.806, 12.333], [8.092, 7.309, 8.144], [8.377, 1.649, 9.344], [2.683, 0.642, 11.25], [7.0, 3.044, 11.056], [3.715, 9.208, 7.401], [7.85, 3.392, 12.421], [8.29, 9.145, 10.04], [5.203, 6.975, 5.759], [7.044, 4.496, 13.259], [8.313, 3.641, 7.728], [8.248, 9.928, 12.486], [1.643, 5.512, 13.015], [0.012, 2.103, 7.753], [10.221, 7.342, 9.707], [4.516, 6.73, 7.199], [3.172, 1.799, 5.88], [5.078, 5.465, 5.134], [3.427, 1.845, 7.491], [0.959, 5.266, 11.553], [10.003, 3.848, 9.605], [3.462, 0.288, 5.323], [4.916, 3.97, 7.446], [8.622, 0.181, 15.095], [6.528, 0.497, 10.793], [9.313, 2.744, 8.621], [3.1, 3.157, 13.814], [0.502, 9.185, 8.061], [8.144, 9.53, 19.175], [4.258, 4.412, 21.107], [1.782, 2.657, 22.865], [4.591, 6.162, 22.919], [9.841, 2.655, 22.919], [1.782, 6.159, 22.865], [3.132, 9.794, 15.699], [9.341, 5.947, 17.544], [3.148, 9.659, 21.392], [7.031, 9.66, 22.863], [5.736, 7.908, 22.493], [0.484, 4.404, 22.494], [4.258, 0.91, 21.108], [1.731, 7.91, 20.906], [0.484, 7.906, 22.493], [4.99, 8.041, 17.359], [8.045, 4.292, 17.546], [0.487, 0.905, 22.494], [8.399, 9.658, 21.392], [0.885, 6.586, 13.981], [5.543, 6.247, 18.992], [9.511, 0.906, 21.107], [4.132, 2.804, 17.614], [6.981, 7.905, 20.906], [2.797, 4.386, 17.303], [1.782, 9.657, 22.865], [0.215, 0.823, 16.932], [7.032, 6.161, 22.866], [8.06, 6.326, 19.131], [2.847, 9.701, 19.115], [6.62, 4.495, 18.846], [0.327, 2.583, 19.01], [3.991, 6.451, 15.418], [1.261, 7.836, 18.768], [1.461, 4.41, 18.797], [3.147, 6.161, 21.392], [5.734, 0.908, 22.494], [4.59, 9.658, 22.918], [7.029, 2.657, 22.863], [4.144, 9.836, 17.573], [9.244, 9.714, 17.457], [9.842, 6.156, 22.916], [1.731, 4.408, 20.909], [6.38, 7.357, 14.494], [8.398, 2.655, 21.393], [8.398, 6.156, 21.391], [4.588, 2.662, 22.92], [5.282, 4.461, 17.236], [8.076, 2.62, 19.35], [10.152, 7.854, 17.36], [9.508, 4.404, 21.108], [8.268, 6.153, 15.891], [3.148, 2.66, 21.392], [6.981, 0.908, 20.907], [0.078, 4.39, 17.291], [5.733, 4.41, 22.495], [9.292, 2.726, 17.603], [6.978, 4.41, 20.909], [5.611, 9.76, 19.078], [1.731, 0.91, 20.907], [9.509, 7.907, 21.104], [6.613, 7.999, 18.737], [0.084, 1.173, 14.153], [2.84, 6.173, 19.239], [6.691, 1.014, 18.832], [0.293, 9.725, 18.901], [4.26, 7.91, 21.105], [9.841, 9.656, 22.918], [1.423, 0.923, 18.842], [0.313, 6.11, 19.122], [4.028, 6.152, 17.52], [2.335, 7.534, 17.081], [1.603, 0.59, 15.528], [9.124, 2.866, 15.623], [5.22, 1.028, 17.258], [5.54, 2.733, 19.085], [2.444, 7.831, 14.761], [7.596, 8.472, 16.792], [8.912, 8.147, 14.424], [9.639, 9.705, 13.712], [8.139, 0.974, 17.47], [5.29, 5.638, 13.689], [4.37, 3.817, 14.535], [2.671, 1.781, 14.557], [3.127, 6.185, 12.987], [2.632, 1.202, 17.185]]}, "structure_after_r2SCAN": {"cell_angstrom": [10.5, 10.5, 28.0], "elements": "Si Si O O O O Si Si O Si Si Si O O Si O O O O O Si Si Si O Si Si O O Si Si O Si O O O O O Si Si O O O O O O O O O O O Si O Si O O O Si O O O Si O O O O O O O O Si Si O O O O O O O O Hf Hf O Hf Hf O O Hf O O Hf Hf O O O Hf O O O O O O O Hf O O Hf Hf Hf Hf O O Hf Hf O O O Hf Hf O O O O O O Hf O O Hf Hf O O O O Hf O O Hf O O O Hf O Hf O Ta O O O Pa O O Ta O Pa O O O O", "tags": "01010001011101111101010101100000111011110001101110110101101000011001101012222211222222211221121212121111111222211221222111212212121221111122111111111111111111", "positions_angstrom": [[0.085, 1.847, 6.152], [1.061, 8.184, 9.222], [5.733, 1.923, 8.814], [1.138, 2.804, 11.168], [9.48, 2.924, 5.52], [9.494, 8.159, 6.092], [8.336, 3.964, 6.147], [1.907, 9.872, 11.758], [6.788, 7.422, 5.862], [2.688, 2.35, 11.059], [6.865, 1.848, 9.976], [7.287, 9.718, 11.204], [6.843, 3.628, 5.573], [2.714, 9.164, 12.985], [5.912, 7.286, 10.69], [3.47, 3.0, 12.326], [5.224, 6.189, 11.627], [1.606, 4.237, 13.798], [8.656, 5.58, 6.043], [0.645, 9.601, 15.008], [0.212, 9.227, 6.443], [0.043, 4.002, 11.112], [4.4, 2.756, 8.419], [9.258, 3.906, 12.09], [8.275, 7.118, 6.524], [8.597, 7.606, 9.621], [1.739, 8.951, 10.452], [4.267, 8.167, 5.08], [3.259, 9.254, 5.831], [3.869, 7.798, 8.199], [1.657, 8.867, 5.719], [5.261, 3.991, 5.834], [7.913, 2.212, 13.423], [7.459, 6.733, 10.419], [2.627, 3.008, 19.306], [4.216, 2.88, 5.209], [6.186, 8.613, 11.6], [8.887, 1.913, 14.677], [7.655, 7.753, 15.371], [3.493, 2.954, 9.766], [1.594, 2.156, 5.603], [10.28, 0.24, 5.956], [2.362, 7.375, 8.627], [4.932, 7.772, 9.462], [0.39, 10.011, 12.327], [8.092, 7.309, 8.144], [8.375, 1.668, 9.372], [2.641, 0.737, 11.243], [6.926, 3.06, 11.058], [3.715, 9.208, 7.401], [7.722, 3.488, 12.425], [8.296, 9.143, 10.061], [5.203, 6.975, 5.759], [6.857, 4.61, 13.202], [8.313, 3.641, 7.728], [8.206, 10.158, 12.444], [1.511, 5.673, 13.027], [0.012, 2.103, 7.753], [10.218, 7.347, 9.709], [4.516, 6.73, 7.199], [3.172, 1.799, 5.88], [5.078, 5.465, 5.134], [3.427, 1.845, 7.491], [0.827, 5.37, 11.576], [9.967, 3.873, 9.609], [3.462, 0.288, 5.323], [4.916, 3.97, 7.446], [8.514, 0.377, 15.195], [6.468, 0.497, 10.731], [9.313, 2.744, 8.621], [2.954, 3.333, 13.822], [0.502, 9.185, 8.061], [7.866, 9.886, 19.2], [3.974, 4.794, 21.159], [1.498, 3.038, 22.917], [4.307, 6.543, 22.971], [9.556, 3.036, 22.972], [1.498, 6.541, 22.918], [2.95, 10.036, 15.762], [9.126, 6.344, 17.638], [2.864, 10.04, 21.444], [6.746, 10.042, 22.916], [5.452, 8.289, 22.546], [0.2, 4.786, 22.547], [3.974, 1.291, 21.16], [1.446, 8.291, 20.958], [0.199, 8.287, 22.545], [4.769, 8.404, 17.408], [7.795, 4.698, 17.57], [0.202, 1.287, 22.547], [8.115, 10.039, 21.444], [0.784, 6.809, 13.941], [5.29, 6.597, 19.042], [9.226, 1.288, 21.159], [3.903, 3.148, 17.679], [6.697, 8.287, 20.958], [2.569, 4.735, 17.36], [1.498, 10.039, 22.917], [0.067, 1.033, 16.944], [6.748, 6.542, 22.918], [7.8, 6.696, 19.202], [2.588, 10.028, 19.14], [6.377, 4.844, 18.902], [0.076, 2.914, 19.008], [3.869, 6.747, 15.439], [1.054, 8.205, 18.808], [1.226, 4.769, 18.846], [2.863, 6.543, 21.444], [5.449, 1.29, 22.546], [4.306, 10.04, 22.971], [6.744, 3.039, 22.916], [3.938, 10.21, 17.631], [9.008, 10.05, 17.501], [9.557, 6.537, 22.969], [1.446, 4.79, 20.961], [6.303, 7.433, 14.545], [8.113, 3.037, 21.445], [8.114, 6.538, 21.444], [4.304, 3.043, 22.972], [5.054, 4.798, 17.293], [7.796, 3.028, 19.39], [9.983, 8.236, 17.422], [9.224, 4.786, 21.16], [8.369, 6.416, 15.818], [2.864, 3.042, 21.444], [6.696, 1.289, 20.96], [-0.163, 4.776, 17.366], [5.449, 4.791, 22.548], [9.03, 3.138, 17.652], [6.694, 4.791, 20.961], [5.356, 10.13, 19.134], [1.447, 1.292, 20.959], [9.225, 8.289, 21.157], [6.362, 8.348, 18.793], [-0.082, 1.397, 14.178], [2.6, 6.557, 19.28], [6.462, 1.374, 18.879], [0.021, 10.091, 19.002], [3.975, 8.292, 21.157], [9.556, 10.037, 22.971], [1.176, 1.254, 18.878], [0.087, 6.489, 19.19], [3.811, 6.497, 17.557], [2.111, 7.804, 17.072], [1.448, 0.814, 15.57], [8.987, 3.109, 15.67], [5.03, 1.393, 17.3], [5.28, 3.085, 19.154], [2.313, 8.049, 14.799], [7.445, 8.65, 16.814], [8.76, 8.439, 14.386], [9.564, 9.968, 13.705], [7.949, 1.34, 17.544], [5.165, 5.805, 13.702], [4.193, 4.045, 14.563], [2.531, 1.973, 14.586], [3.032, 6.27, 13.031], [2.455, 1.496, 17.233]]}, "run_times": ["melt and quench of 2 cells with the learned potential PET-MAD, 64 runs (158 atoms): 1,996 to 6,061 s each on 4 vCPUs (AMD EPYC, Intel Xeon).", "r²SCAN relaxation, 128 runs (158 atoms): 222 to 3,724 s each on 16 vCPUs (AMD EPYC, Intel Xeon).", "HSE06 single point, 4 runs (158 atoms): 370 to 707 s each on 16 vCPUs (AMD EPYC, Intel Xeon)."]}